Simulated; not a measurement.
{"material": "amorphous Sb₃₄Te₃₄Se₃₂", "family": "selector and phase-change alloys", "design": {"base": "Sb", "second": "Se", "second_percent": 32, "third": "Te", "third_percent": 34, "fourth": null, "fourth_percent": 0}, "nominal_atomic_percent": {"Sb": 34.0, "Se": 32.0, "Te": 34.0}, "method": "A learned potential (a NEP) cooled 6 melts of about 100 atoms (starting temperature 1200 K) at 0.7 K/ps, under 0.3 GPa, and another, PET-MAD, annealed them. r²SCAN+rVV10 then relaxed each glass's atoms and volume at 0 K. The melts were cooled under a load, which was chosen to bring six trial glasses near their measured densities. So fast a quench leaves more disorder than a real glass has, and the composition may really crystallise or unmix. The cells were relaxed in r²SCAN+rVV10 at one k-point, without spin, first by VASP and then more tightly by our DFT code, which moved a cell's atoms by up to 1.44 Å. The density, the neighbours, the spectrum and HSE06's levels are our DFT code's, of the cells as it left them. The moduli, the formation energy and any dielectric constant are VASP's, of the cells as VASP had left them. A cell counts as relaxed if no force is over 0.15 eV/Å. A learned potential proposes how the ions follow a strain or a field, and directions in which it slides are pinned. That can leave one cell's modulus a fifth too high. The moduli are Voigt's averages, an upper bound. Neighbours are counted within 0.4 Å of the sum of their covalent radii but not across four-membered rings, and their means are over the atoms. The mean bond length averages each kind of bond's median. The formation energy is from the elements' crystals and molecules, whose runs had their own cutoff and k-meshes, with no correction. The electrons' responses are plain r²SCAN's. The spectrum is our DFT code's, of independent electrons on a 2×2×2 mesh, with the empty bands raised by HSE06's shift. Tauc's line is fitted where α is 100,000 to 400,000 per cm. The index is at 1550 nm, from that spectrum alone. The index leaves out the defects' absorption, below the Tauc gap or under 0.25 eV in r²SCAN. From that cut up to the foot of the range of Tauc's fit, or to 0.2 eV above the cut if that is higher, ε₂ is capped by a curve of Tauc's form, (1 − cut/E)², which is scaled to meet the spectrum there, so that ε₂ falls to zero with no step. That shape is a choice. The index's standard error holds the cut and the cap still. A nearly gapless cell's index can be a fifth from the others'. The gap between a cell's HSE06 levels is left out where its gap at Γ in r²SCAN+rVV10 is under 0.25 eV, as such a cell may have a lower state with spin. In plain r²SCAN the mean gap of the cells whose HSE06 gaps are given is 0.43 eV at Γ, but 0.26 eV on the spectrum's mesh, so a gap at Γ can overstate a cell's band gap.", "check_against_measurements": {"summary": "Against measurements on chalcogenide films and glasses, this method's mean error, and its root-mean-square error in a change, were: density 3% low and 4% (32 cases, and 1 with no value); Young's modulus 14% low and 20% (32 cases); index 7% high and 11% (18 cases); dielectric constant κ 4% high and 24% (8 cases, and 2 with no value); Tauc gap 22% low and 29% (27 cases). Over amorphous materials of all sorts, they were 1% high and 2% for 50 bond lengths, and 1% high and 13% for 53 coordination numbers. Between like materials the Tauc gap did no better than predicting no change. There were too few cases to judge dielectric constant κ. No formation energy or thermal conductivity was compared. The check didn't have the cap on the spectrum, or our DFT code's relaxation, spectra and levels, so the errors with those are untested.", "properties": {"density": {"bar": "met", "least_change_taken_as_resolved": "10%"}, "Young's modulus": {"bar": "missed, with an error in a change of 20%, against a bar of 13% and 44% for predicting no change", "least_change_taken_as_resolved": "22%"}, "refractive index": {"bar": "missed, with an error in a change of 11%, against a bar of 3.5% and 22% for predicting no change", "least_change_taken_as_resolved": "13%"}, "mean bond length": {"bar": "missed, with an error in a change of 2.7% among films, against a bar of 2% and 22% for predicting no change", "least_change_taken_as_resolved": "4%"}, "mean coordination number": {"bar": "missed, with an error in a change of 13% (15% among films), against a bar of 10% and 69% for predicting no change", "least_change_taken_as_resolved": "17%"}}, "failed": {"Tauc gap, between like materials": "an error in a change of 29%, against a bar of 9% and 24% for predicting no change"}}, "caution": "Some of these results are doubtful; see the notes after them.", "density_g_per_cm3": {"mean": 5.567, "standard_error": 0.01, "cells": 5}, "youngs_modulus_gpa": null, "refractive_index": {"mean": 4.063, "standard_error": 0.048, "cells": 5}, "tauc_gap_ev": {"mean": 0.874, "standard_error": 0.024, "cells": 5}, "mean_coordination": {"mean": 2.64, "standard_error": 0.041, "cells": 5}, "mean_bond_length_angstrom": {"mean": 2.759, "standard_error": 0.013, "cells": 5}, "formation_energy_ev_per_atom": {"mean": -0.084, "standard_error": 0.002, "cells": 5}, "reuss_lower_bound_on_youngs_modulus_gpa": null, "neighbours": {"Sb": {"Sb": {"number": 0.024, "median_distance_angstrom": 2.945}, "Se": {"number": 1.971, "median_distance_angstrom": 2.649}, "Te": {"number": 1.418, "median_distance_angstrom": 2.906}}, "Se": {"Sb": {"number": 2.094, "median_distance_angstrom": 2.649}, "Te": {"number": 0.088, "median_distance_angstrom": 2.619}}, "Te": {"Sb": {"number": 1.418, "median_distance_angstrom": 2.906}, "Se": {"number": 0.082, "median_distance_angstrom": 2.619}, "Te": {"number": 0.8, "median_distance_angstrom": 2.81}}}, "spectrum": {"note": "Near and below the gap it includes the defect states that so fast a quench leaves. There one cell's transition can dominate, and so coarse a mesh can exaggerate it. Points that those lowest transitions dominate are left out.", "photon_energy_ev": [0.9, 1.4, 1.9, 2.4, 2.9, 3.4, 3.9], "epsilon_2": [2.359, 6.679, 13.061, 17.374, 18.072, 16.523, 13.631]}, "each_cells_hse06_gap_between_levels_at_gamma_ev": [0.381, null, 0.552, 1.162, 0.407], "hse06_shift_of_the_spectrum_ev": 0.287, "each_cells_refractive_index": [4.171, 3.95, 4.17, 3.965, 4.056], "notes_on_the_results": {"why_null": "Values of youngs_modulus_gpa and reuss_lower_bound_on_youngs_modulus_gpa that aren't known to be sound are left out.", "remarks": ["1 of the 6 melts ended with crystallites or stacked layers, and is left out.", "Cell 1 gave no response to a field. As VASP had left it, its gap in r²SCAN is under 0.25 eV, which is too narrow for a finite field.", "Cell 2 gave no response to a field. As VASP had left it, its gap in r²SCAN is under 0.25 eV, which is too narrow for a finite field.", "Cell 3 gave no response to a field. As VASP had left it, its gap in r²SCAN is under 0.25 eV, which is too narrow for a finite field.", "HSE06's highest filled and lowest empty levels at Γ may be a defect's.", "HSE06's shift is how much further apart it puts the six levels on each side of the gap, on average, than r²SCAN does.", "Tauc's line is fitted to the cells' mean r²SCAN spectrum of independent electrons, raised by HSE06's shift, where α is 100,000 to 400,000 cm⁻¹.", "The cells that have a spectrum have a mean density of 5.567 g/cm³.", "The index depends on the place and the shape of its cut. With a linear ramp from 0.2 eV below the cut to 0.2 eV above it, in place of the cap, it would be 4.166."]}, "run_times": ["melt and quench on a learned NEP in LAMMPS, and an anneal on PET-MAD-S 1.6, 6 runs (100 atoms): 922 to 1,034 s each on 4 vCPUs (AMD EPYC).", "r²SCAN+rVV10 relaxation in our DFT code, 5 runs (100 atoms): 93 to 376 s each on 8 vCPUs (AMD EPYC).", "r²SCAN optical spectrum and HSE06 levels in our DFT code, 5 runs (100 atoms): 124 to 180 s each on 16 vCPUs (AMD EPYC)."]}